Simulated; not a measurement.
{"material": "bilayer NbCoTe₂", "family": "van der Waals bilayers", "design": {"layer": "NbCoTe2"}, "joint": "bilayer NbCoTe₂", "method": "Two layers in vacuum, at 0 K, with their atoms and lattice relaxed in r²SCAN+rVV10 (PAW, 500 eV, and 700 eV for the lattice). They are also pressed up to 1.2 Å closer and relaxed again, and the lower minimum is kept. Stiffnesses are those between the layers' centres of mass, with each plane of atoms free to move as a whole, and that for shear is the mean of two directions. The parted layers keep the joint's lattice. Where a crystal has two unlike gaps that alternate, only one is calculated. Band gaps are found on a k-mesh, where any spin–orbit shift is r²SCAN's, and any shift to HSE06 is interpolated from a mesh that may be coarser. Energies and forces have no spin–orbit coupling or dipole correction. No other stacking, magnetic order or charge-density wave is sought.", "check_against_measurements": {"summary": "Against the shear modes of few-layer graphene, hBN and 18 stacks of chalcogenides, measured by Raman scattering or pump and probe, the mean shear stiffness was 38% off in a change between two of them, and it met the check's bar only without Bi₂Te₃ (Zhao et al., 2014), which had been set aside beforehand. It was too low in every case, and by 26 to 62% in the tellurides, among them MnBi₂Te₄ (Bartram et al., 2022), the only magnet or ternary, and one crystal's softer direction was threefold off (Froehlicher et al., 2017). Against breathing modes the normal stiffness was too low in 17 of 20 crystals, and most of its error is from Bi₂Te₃ and MnBi₂Te₄, whose measurements others contradict. The gap was 0.15 Å wider on average than 26 bulk crystals' (Crystallography Open Database), or 0.08 Å without the four whose outermost atoms are pnictogens. The work of separation missed its bar, and at 0.19 J/m² off in a change did no better than predicting none.", "properties": {"shear stiffness": {"bar": "met", "least_change_taken_as_resolved": "40%"}, "normal stiffness": {"bar": "missed, with an error in a change of 76% on all 20 crystals, against a bar of 28%, and 104% for predicting no change", "least_change_taken_as_resolved": "80%"}, "gap between the layers": {"bar": "missed, with an error in a change of 0.33 Å, against a bar of 0.15, and 0.64 for predicting no change", "least_change_taken_as_resolved": "0.35 Å"}}, "failed": {"work of separation": "an error in a change of 0.19 J/m², against a bar of 0.10 and 0.19 for predicting no change"}}, "caution": "Some of these results are doubtful; see the notes after them.", "start": "The layers began as they lie in a measured crystal, of space group 14 (the Crystallography Open Database's entry 4345767; Li et al., Inorganic Chemistry, 1993). Their gap began at 2.59 Å. Once relaxed, they were pressed 1.2 Å closer and relaxed again, which led to the same energy, within 0.002 J/m².", "spins": "The spins began parallel. In one layer as it began, they lower the cell's energy by 0.38 eV. The cell's moment is 9.84 μB.", "k_mesh": [9, 7], "values": {"normal_stiffness_GPa_per_nm": 54.6, "breathing_mode_per_cm": 23.7, "breathing_mode_share_of_rigid_motion": 1.0, "shear_stiffness_GPa_per_nm": 13.3, "shear_modes_per_cm": [5.7, 15.6], "gap_between_outermost_nuclei_angstrom": 2.739, "nearest_atoms": "Te–Te", "nearest_distance_angstrom": 3.89, "work_of_separation_J_per_m2": 0.37, "rigid_pull_angstrom_and_J_per_m2": [[-0.358, 0.0542], [-0.178, 0.0111], [0.002, 0.0], [0.182, 0.0083], [0.362, 0.0281], [0.542, 0.0543], [0.722, 0.083], [0.902, 0.112], [1.082, 0.1397]], "one_layer_as_it_lies_in_the_joint": {"method": "HSE06 without spin–orbit coupling", "band_gap_eV": 0}, "bilayer": {"method": "HSE06 without spin–orbit coupling", "band_gap_eV": 0}}, "structure_before_relaxing": {"lattice_angstrom": [[6.298, 0.0, 0.0], [0.0, 7.852, 0.0], [0.0, 0.0, 25.92]], "symbols": ["Co", "Nb", "Te", "Co", "Te", "Te", "Nb", "Nb", "Te", "Nb", "Te", "Co", "Te", "Co", "Te", "Te", "Co", "Nb", "Te", "Co", "Te", "Te", "Nb", "Nb", "Te", "Nb", "Te", "Co", "Te", "Co", "Te", "Te"], "positions_angstrom": [[5.356, 0.056, 8.51], [0.09, 2.312, 9.274], [1.533, 0.189, 7.694], [0.942, 7.796, 10.171], [4.713, 1.998, 7.013], [4.765, 7.663, 10.986], [6.208, 5.54, 9.407], [3.239, 1.614, 9.407], [4.734, 5.924, 7.013], [3.059, 6.238, 9.274], [1.564, 1.928, 11.667], [2.207, 3.87, 10.171], [4.682, 3.737, 10.986], [4.091, 3.982, 8.51], [1.616, 4.115, 7.694], [1.585, 5.854, 11.667], [5.356, 3.823, 15.749], [0.09, 6.079, 16.513], [1.533, 3.956, 14.934], [0.942, 3.711, 17.41], [4.713, 5.765, 14.253], [4.765, 3.578, 18.226], [6.208, 1.455, 16.646], [3.239, 5.381, 16.646], [4.734, 1.839, 14.253], [3.059, 2.153, 16.513], [1.564, 5.695, 18.907], [2.207, 7.637, 17.41], [4.682, 7.504, 18.226], [4.091, 7.749, 15.749], [1.616, 0.03, 14.934], [1.585, 1.769, 18.907]], "layer": [0, 0, 0, 0, 0, 0, 0, 0, 0, 0, 0, 0, 0, 0, 0, 0, 1, 1, 1, 1, 1, 1, 1, 1, 1, 1, 1, 1, 1, 1, 1, 1]}, "structure": {"lattice_angstrom": [[6.2886, 0.0, 0.0], [0.0, 7.8582, 0.0], [0.0, 0.0, 27.0]], "symbols": ["Co", "Nb", "Te", "Co", "Te", "Te", "Nb", "Nb", "Te", "Nb", "Te", "Co", "Te", "Co", "Te", "Te", "Co", "Nb", "Te", "Co", "Te", "Te", "Nb", "Nb", "Te", "Nb", "Te", "Co", "Te", "Co", "Te", "Te"], "positions_angstrom": [[5.365, 0.038, 8.991], [0.092, 2.343, 9.706], [1.542, 0.198, 8.141], [0.93, 7.815, 10.629], [4.681, 2.011, 7.485], [4.755, 7.658, 11.459], [6.19, 5.509, 9.906], [3.243, 1.579, 9.906], [4.752, 5.94, 7.485], [3.052, 6.272, 9.706], [1.541, 1.912, 12.129], [2.215, 3.886, 10.629], [4.678, 3.729, 11.459], [4.068, 3.967, 8.991], [1.602, 4.127, 8.141], [1.603, 5.841, 12.129], [5.359, 3.814, 16.369], [0.099, 6.12, 17.092], [1.533, 3.97, 15.539], [0.923, 3.732, 18.007], [4.685, 5.787, 14.869], [4.747, 3.572, 18.857], [6.197, 1.427, 17.292], [3.236, 5.356, 17.292], [4.748, 1.858, 14.869], [3.045, 2.191, 17.092], [1.536, 5.688, 19.513], [2.221, 7.661, 18.007], [4.686, 7.502, 18.857], [4.074, 7.743, 16.369], [1.611, 0.041, 15.539], [1.608, 1.759, 19.513]], "layer": [0, 0, 0, 0, 0, 0, 0, 0, 0, 0, 0, 0, 0, 0, 0, 0, 1, 1, 1, 1, 1, 1, 1, 1, 1, 1, 1, 1, 1, 1, 1, 1]}, "notes_on_the_results": {"warnings": ["The lack of a band gap may be false. Many crystals with a partly filled d shell owe theirs to opposed spins, ordered orbitals or a distortion, and none of those was sought."]}, "run_times": ["r²SCAN+rVV10 single points, 92 runs (16 to 32 atoms): 27 to 3,567 s each on 16 vCPUs (AMD EPYC, Intel Xeon).", "a step, with no result: 901 s on 16 vCPUs (AMD EPYC).", "r²SCAN+rVV10 relaxation of the lattice in the DFT code, 5 runs (32 atoms): 1,358 to 4,695 s each on 16 vCPUs (AMD EPYC, Intel Xeon).", "r²SCAN+rVV10 relaxation, 3 runs (16 to 32 atoms): 259 to 876 s each on 16 vCPUs (AMD EPYC, Intel Xeon).", "r²SCAN+rVV10 band edges, 4 runs (16 to 32 atoms): 97 to 310 s each on 16 vCPUs (AMD EPYC, Intel Xeon).", "HSE06 band edges, 2 runs (16 to 32 atoms): 15,440 to 24,192 s each on 16 vCPUs (Intel Xeon)."]}